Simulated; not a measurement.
{"formula": "ScAl7N8", "space_group": "Cm", "property": "point defect", "of": {"defect": "N vacancy", "site": ["N", "2a", 0.762, 0, 0.6476]}, "method": {"name": "DD-RSH-CAM supercell at one k-point, with the atoms relaxed from where r²SCAN left them after a search in PBEsol, and corrected for its size, with r²SCAN's changes of energy in a larger supercell of 128 atoms", "program": "VASP 6.6.1, with our DFT code for the band gap and the permittivities, and pydefect 0.10.1 for the correction", "known_error": "Seven anion vacancies' levels were 0.2 eV from measured ones on average; those tests had no larger supercell and no relaxation in the hybrid."}, "notes": ["The remaining notes are on the crystal's structure and ground state.", "The gap in r²SCAN is typically 20 to 30% too narrow, by our tests."], "structure": {"cell": {"a": 10.037, "b": 6.321, "c": 7.426, "beta": 132.42}, "sites": [["Sc", "2a", 0, 0, 0], ["Al", "2a", 0.0914, 0, 0.6677], ["Al", "2a", 0.5068, 0, 0.0055], ["Al", "2a", 0.5827, 0, 0.6645], ["Al", "4b", 0.2544, 0.253, 0.5017], ["Al", "4b", 0.3413, 0.2476, 0.1728], ["N", "2a", 0.2063, 0, 1.0004], ["N", "2a", 0.2828, 0, 0.6683], ["N", "2a", 0.7004, 0, 0.0034], ["N", "2a", 0.762, 0, 0.6476], ["N", "4b", 0.0329, 0.2643, 0.1804], ["N", "4b", 0.4455, 0.2523, 0.5033]], "relaxed_in": "r²SCAN", "starting_structure": "an ordered model of a disordered alloy, made by putting other elements into a structure from the Materials Project or the Crystallography Open Database and relaxing it with the learned potential PET-OMat"}, "values": {"host_band_gap_eV": 6.07, "stable_charges": [3, 2, 1, 0, -1, -2], "further_charges_may_be_stable": true, "transition_levels": [{"charges": "+3/+2", "above_valence_band_eV": 1.28, "below_conduction_band_eV": 4.78}, {"charges": "+2/+1", "above_valence_band_eV": 1.9, "below_conduction_band_eV": 4.16}, {"charges": "+1/0", "above_valence_band_eV": 4.21, "below_conduction_band_eV": 1.85}, {"charges": "0/-1", "above_valence_band_eV": 4.88, "below_conduction_band_eV": 1.19}, {"charges": "-1/-2", "above_valence_band_eV": 5.7, "below_conduction_band_eV": 0.37}], "capture_of_a_carrier": {"charge_before": 2, "captures": "electron", "zero_phonon_line_eV": 4.16, "relaxation_energy_eV": 1.06, "mean_phonon_energy_meV": 56, "huang_rhys_factor": 18.8, "classical_barrier_to_nonradiative_capture_eV": 2.28, "emission_peak_if_radiative_eV": 3.11, "emission_width_at_300_K_eV": 0.64}}, "ground_state": {"method": "r²SCAN", "program": "our DFT code", "energy_above_hull_meV_per_atom": 84, "magnetic_order": "none"}, "notes_on_the_results": {"notes": ["Charges from +3 to −3 were calculated, in a supercell of 64 atoms whose images lie 9.8 Å apart. There, at one mean-value k-point, away from Γ, VASP relaxed 51 defect structures with PBEsol, and then, with r²SCAN, the best at each charge that the defect held. A relaxation stops, often at its first step in the second functional, once it is predicted to gain under 4 meV more in the first or 8 meV in the second, and that gain is counted. One that runs out of steps may have up to 50 meV left. The size correction (after Kumagai and Oba) uses a static permittivity of 8.4 to 10.0 by axis. Each of three sites of N had its own search through the charges. The numbers here are for the site N4, on which the defect costs least in r²SCAN, to within 0.1 eV, in mid-gap. Of the six sites that N has, only three were calculated.", "VASP then relaxed the perfect cell and seven of the defect's structures in DD-RSH-CAM, on the same lattice. The perfect cell's atoms hardly moved. The valence-band top is the perfect cell's highest level, moved by r²SCAN's step from its k-point to the true top. The gap of 6.07 eV is DD-RSH-CAM's by our DFT code on r²SCAN's structure, plus the 0.01 eV by which relaxing widened it at the cell's k-point. DD-RSH-CAM's share of exact exchange falls from 100% at short range to 22% at long range, which is the inverse of the crystal's electronic permittivity, and is half way between at 0.3 Å.", "With r²SCAN, VASP also relaxed the states that are stable or nearly so in a larger supercell, of 128 atoms whose images lie 11.9 Å apart, and corrected them likewise. That changed their energies by −0.09 eV at +3, +0.01 eV at +2, +0.10 eV at +1, +0.02 eV at 0, +0.04 eV at −1, +0.07 eV at −2 and +0.12 eV at −3. DD-RSH-CAM wasn't run in that cell, and its energies at those charges are given the same changes. A still larger cell might move a level by up to as much again, either way.", "As the Fermi level rises through the gap, the defect's charge seems to go from +3 to +2, then +1, then 0, then −1, then −2. (+3/+2) lies 1.28 eV above the valence-band top and 4.78 eV below the conduction-band bottom. (+2/+1) lies 1.90 eV above the valence-band top and 4.16 eV below the conduction-band bottom. (+1/0) lies 4.21 eV above the valence-band top and 1.85 eV below the conduction-band bottom. (0/−1) lies 4.88 eV above the valence-band top and 1.19 eV below the conduction-band bottom. (−1/−2) lies 5.70 eV above the valence-band top and 0.37 eV below the conduction-band bottom.", "Counting from the valence-band top, the study from r²SCAN's energies, in HSE06's gap of 5.3 eV, has (+3/+2) at 0.84 eV; (+2/+1) at 1.49 eV; (+1/0) at 3.65 eV; (0/−1) at 4.31 eV; (−1/−2) at 5.18 eV. That puts (+3/+2) 4.51 eV, (+2/+1) 3.86 eV, (+1/0) 1.70 eV, (0/−1) 1.04 eV and (−1/−2) 0.16 eV below HSE06's conduction-band bottom.", "At a charge of +3, its 3 nearest Al (at first 1.88 Å away) move by 0.5 to 0.7 Å outwards, and its nearest Sc (at first 2.03 Å away) moves about 0.1 Å inwards. At a charge of +2, with one unpaired electron and 32% of the atoms' spin on one Sc, its 3 nearest Al (at first 1.88 Å away) move by 0.2 to 0.6 Å outwards, and its nearest Sc (at first 2.03 Å away) moves about 0.1 Å inwards. At a charge of +1, its 3 nearest Al (at first 1.88 Å away) move about 0.1 Å outwards, and its nearest Sc (at first 2.03 Å away) moves about 0.05 Å inwards. At a charge of 0, with one unpaired electron and 43% of the atoms' spin on one Sc, its 3 nearest Al (at first 1.88 Å away) move by under 0.05 Å on average, and its nearest Sc (at first 2.03 Å away) moves about 0.15 Å inwards. At a charge of −1, with two unpaired electrons and 43% of the atoms' spin on one Sc, its 3 nearest Al (at first 1.88 Å away) move about 0.05 Å inwards, and its nearest Sc (at first 2.03 Å away) moves about 0.2 Å inwards.", "The defect's own relaxation in DD-RSH-CAM gained 0.02 eV at +3, 0.01 eV at +2, 0.01 eV at +1, 0.02 eV at 0, 0.01 eV at −1, 0.02 eV at −2 and 0.02 eV at −3.", "At a charge of +2 the defect can capture an electron from the conduction-band bottom, which frees 4.16 eV. The atoms then move, by 3.0 amu^½ Å in mass-weighted distance, and give 1.06 eV to phonons, so the emission peaks at 3.11 eV. Of that relaxation, 0.24 eV is the correction for the cell's size, mostly for the ions' polarisation beyond it. The motion and its forces are only those within the cell. By the forces that set off that motion, the phonons' mean energy is 56 meV, and so the Huang–Rhys factor is 19. That makes the band 0.57 eV wide at half its height in the cold, and 0.64 eV at 300 K. The two states' parabolas cross 2.3 eV up, which is the classical barrier to capture without light. Any error in DD-RSH-CAM's gap passes into these energies. Stiff modes rule the phonons' mean energy, so the Huang–Rhys factor is a lower bound. This hybrid's light wasn't checked against measurement.", "The levels on the other sites are only for information, and are from r²SCAN's energies in the first supercell, counted from HSE06's valence-band top. On N3 it costs 0.61 eV more in mid-gap, and has (+3/+2) at 1.30 eV; (+2/+1) at 1.79 eV; (+1/0) at 4.10 eV; (0/−1) at 4.60 eV; (−1/−2) at 5.12 eV. On N5 it costs 0.05 eV more in mid-gap, and has (+3/+2) at 0.74 eV; (+2/+1) at 1.32 eV; (+1/0) at 3.59 eV; (0/−1) at 4.43 eV; (−1/−2) at 4.79 eV. Another site is within 0.1 eV of the cheapest somewhere in the gap, and its donor and acceptor levels may differ from the reported site's by over 0.25 eV, so the real crystal may have both sites' levels.", "Each charge's spin was chosen in PBEsol, at a k-point that splits degenerate levels, so a higher one may be the true one. An element's sites are numbered in the order in which the structure lists them.", "The study in r²SCAN has these doubts, which the hybrid hasn't tested. A separate search, for the crystal's doping limits, found this defect lower in the first supercell, with a formation energy at the valence-band top of −4.05 eV at a charge of +3 and 11.29 eV at −2, though perhaps on another site. So a stable charge or a level may be missing or wrong here."]}, "run_times": {"this_property": ["Our DFT code, r²SCAN DFPT permittivity and Born charges with their ground state (16 atoms, 63 k-points, 63-point k-mesh for the density and further k-points of its own for the field's response): 28 s on 4 vCPUs (Intel Xeon 6975P-C).", "Our DFT code, RPA@r²SCAN dielectric matrix at one q-point with its ground state (16 atoms, 4 k-points, 725 empty bands, 150 eV screening cutoff): 11 s on 16 vCPUs (AMD EPYC).", "Our DFT code, DD-RSH-CAM single point (16 atoms, 32 k-points): 19 s on 16 vCPUs (AMD EPYC).", "Our DFT code, DD-RSH-CAM's screened stand-in single point with band energies (16 atoms, 32 k-points, bands at 3 k-points): 42 s on 16 vCPUs (AMD EPYC).", "Our DFT code, r²SCAN single point (16 atoms, 63 k-points): 8 s on 4 vCPUs (AMD EPYC).", "Our DFT code, HSE06 single point with band energies (16 atoms, 32 k-points, bands at 3 k-points): 47 s on 16 vCPUs (AMD EPYC).", "Our DFT code, r²SCAN single point with band energies (16 atoms, 108 k-points, bands at 4 k-points): 12 s on 4 vCPUs (AMD EPYC).", "Our DFT code, r²SCAN DFPT Γ-point phonons, permittivity and Born charges with their ground state (16 atoms, 63 k-points, 63-point k-mesh for the density and further k-points of its own for the field's response): 95 s on 16 vCPUs (Intel Xeon).", "pydefect, finite-size charge corrections, 76 runs: 2 to 3 s each on 4 vCPUs, summing to 3.0 min.", "Its runs, timed or not, include those on the perfect crystal, and the semilocal search for the defect's structures."]}}